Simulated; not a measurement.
{"formula": "C5H3CuIN3S", "space_group": "P2_1/c", "property": "Bader charges", "method": {"name": "r²SCAN+rVV10, with Bader's analysis of the density", "program": "our DFT code", "known_error": "In our tests on over 100 crystals, our DFT code's and VASP's mean charges of an element differed by 0.01 e in the median, and by about 0.3 e at most, in perchlorates, where our DFT code's match a calculation with all the electrons."}, "notes": ["Sites are numbered by element in the order of the structure's list, and are given only where an element's atoms differ by 0.05 e or more.", "A Bader charge is not an oxidation state: in a salt it's usually smaller, and in an alloy it also counts how the atoms share the space.", "Our own script averages the atoms' charges, and gives any maximum of the density on a bond between two like atoms of a non-metal or metalloid to those atoms.", "The values leave out spin–orbit coupling.", "The remaining notes are on the crystal's structure and ground state.", "r²SCAN+rVV10 puts Cu's and Ag's filled d levels too high, so such a compound's gap is typically 0.6 to 1.1 eV too narrow, and can close."], "structure": {"cell": {"a": 10.358, "b": 7.543, "c": 10.98, "beta": 106.46}, "sites": [["Cu", "4e", 0.0496, 0.1494, 0.0635], ["C", "4e", 0.0647, 0.7057, 0.7293], ["C", "4e", 0.2114, 0.0744, 0.4919], ["C", "4e", 0.2622, 0.1457, 0.9392], ["C", "4e", 0.3018, 0.0051, 0.4326], ["C", "4e", 0.3529, 0.2187, 0.881], ["N", "4e", 0.0148, 0.7537, 0.8068], ["N", "4e", 0.1922, 0.2501, 0.4959], ["N", "4e", 0.3734, 0.1087, 0.3775], ["H", "4e", 0.1548, 0.5106, 0.0375], ["H", "4e", 0.2454, 0.004, 0.9397], ["H", "4e", 0.3181, 0.6369, 0.9301], ["S", "4e", 0.1359, 0.6405, 0.6211], ["I", "4e", 0.4632, 0.0516, 0.7941]], "relaxed_in": "r²SCAN+rVV10", "starting_structure": "a measured one from the Crystallography Open Database"}, "values": {"mean_charges_e": {"Cu": 0.7, "C": 0.53, "N": -1.33, "H": 0.1, "S": 0.14, "I": 0.19}, "charges_of_unlike_sites_e": {"C1": 0.56, "C2": 0.53, "C3": 0.59, "C4": 0.58, "C5": 0.41, "N1": -1.41, "N2": -1.3, "N3": -1.28}, "mean_basin_volumes_Å3": {"Cu": 13.6, "C": 9.9, "N": 16.3, "H": 7.1, "S": 25.5, "I": 45.6}}, "ground_state": {"method": "r²SCAN+rVV10", "program": "our DFT code", "energy_above_hull_meV_per_atom": 345, "magnetic_order": "none"}, "notes_on_the_results": {"notes": ["The remaining notes are on the crystal's structure and ground state.", "Its volume ends 6% smaller than in the measured structure from which it began. The calculation leaves out thermal and zero-point expansion."]}, "run_times": {"this_property": ["Our DFT code, r²SCAN+rVV10 single point with Bader charges (56 atoms, 48 k-points): 51 s on 16 vCPUs (AMD EPYC)."]}}